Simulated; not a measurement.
{"formula": "Y5GeSe4", "space_group": "Immm", "property": "optical response and colour of a metal", "method": {"name": "r²SCAN", "program": "dft", "known_error": "In our tests on 21 metals, its reflectance near 633 nm missed the measured one by 4 percentage points in the median, but by 19 to 28 in copper, TiN and AuAl₂, and in an earlier test by 38 in VN."}, "notes": ["The spectrum is that of independent particles, without local fields or spin–orbit coupling. The free electrons' damping isn't calculated, but taken as 0.1 eV. The transitions between bands are smeared by 0.1 eV, and their lifetimes, which would smooth peaks and dips, are left out.", "A reflectance is a flat surface's at normal incidence, and the colour is that of its mirror reflection in daylight. They and ε are means over polarisations. The film is free-standing and has that mean ε, and the sunlight is AM1.5G. The sphere is far smaller than the wavelength, and a value for a range is a mean over photon energy. The dip is the lowest clear local minimum from 390 to 750 nm, and its place is only rough.", "The lowest plasmon is taken as the first energy at which ε₁ rises through zero with an ε₂ under 2, or under 5 if that zero is sharp. The strongest peak of energy loss can lie far higher.", "The remaining notes are on the crystal's structure and ground state.", "Another structure of this formula, one from Alexandria in space group I4/m, lies 19 meV per atom below the crystal."], "values": {"unscreened_plasma_energy_of_free_electrons_eV": 4.57, "least_unscreened_plasma_energy_over_polarisations_eV": 4.03, "polarisation_of_plasmon_and_onset": "along b", "lowest_plasmon_eV": 1.68, "interband_onset_eV": null, "width_of_clear_window_above_plasmon_eV": 0.0, "reflectance_percent": {"450 nm": 27, "550 nm": 27, "633 nm": 22, "650 nm": 22}, "permittivity_at_633_nm": {"ε1": 2.6, "ε2": 4.4}, "dip_in_reflectance": {"wavelength_nm": 650, "reflectance_percent": 22}, "interband_ε2": {"0.5 eV": 25, "0.75 eV": 6.4, "1 eV": 3.2, "1.25 eV": 2.7, "1.5 eV": 2.4, "2 eV": 4.4, "3 eV": 5.5, "5 eV": 6.6}, "colour_CIELAB": {"L*": 58, "a*": -4, "b*": -1, "C*": 4}, "sunlight_absorbed_by_an_opaque_piece_percent": 51, "daylight_through_a_10_nm_film_percent": 57, "width_of_hyperbolic_range_eV": 0.0, "absorption_of_a_small_sphere_in_water_um2_per_um3": {"400 to 700 nm": 20, "700 to 1350 nm": 21}, "mean_interband_ε2_from_800_to_2500_nm": 5.6}, "structure": {"cell": {"a": 4.105, "b": 5.777, "c": 20.497}, "sites": [["Y", "2a", 0, 0, 0], ["Y", "4i", 0, 0, 0.2007], ["Y", "4i", 0, 0, 0.4046], ["Ge", "2d", 0.5, 0, 0.5], ["Se", "4j", 0.5, 0, 0.1018], ["Se", "4j", 0.5, 0, 0.3003]], "relaxed_in": "r²SCAN", "starting_structure": "a calculated one from the Alexandria database"}, "ground_state": {"method": "r²SCAN", "program": "dft", "energy_above_hull_meV_per_atom": 19, "magnetic_order": "none"}, "notes_on_the_results": {"notes": ["The free electrons' plasma energy is 4.57 eV (4.5 along a, 5.1 along b and 4.0 along c). The plasmon is given for light polarised along b, where the crystal conducts best. With the transitions between bands, the lowest plasmon lies at 1.68 eV, where that polarisation's ε₁ rises through zero and ε₂, with the free electrons' part, is 2.9. With such a loss a zero counts only if its width is under a fifth of its energy, and this one's width is 0.33 eV. By axis, the lowest plasmons are: none under 8 eV (a zero at 1.78 eV is too damped) along a, 1.68 eV along b and 1.67 eV along c.", "Up to 8 eV, the mean ε₂ of the transitions between bands has local peaks of 6.0 at 2.6 eV and 7.7 at 6.2 eV. For light polarised along b, the ε₂ of the transitions between bands is already over 1 at 0.3 eV, the lowest energy that is looked at, so no onset is given. It is over 1 at the plasmon, so no clear window, in which it would stay under 1, opens there.", "At 633 nm, depending on the polarisation, it reflects 23% along a, 23% along b and 20% along c, a contrast of 4 points by the unrounded values.", "Between 0.5 and 5 eV, a small sphere of it in water absorbs with its most prominent peak at 1.50 eV, where its cross-section for each volume is 56 μm² per μm³ and ε is −3.2 + 2.2i for the polarisation that absorbs most. The sphere's plasmon needs ε₁ near −3.5 and a small ε₂.", "From 7.03 eV to 7.28 eV, ε₁ is negative for one polarisation and positive for another, and that is the widest of several such stretches. But to count as hyperbolic it has to be larger in size than ε₂ in both, and no such range is 0.05 eV wide. Within that stretch it comes nearest at 7.16 eV, where ε is −0.17 + 6.6i along a, 0.44 + 6.8i along b and 0.42 + 7.0i along c."]}, "run_times": {"this_property": ["r²SCAN single point with independent-particle optics (10 atoms, 288 k-points, 144-point k-mesh for the optics, 162 bands, k·p interpolation between the k-points): 2.0 min on 4 vCPUs (AMD EPYC)."]}}